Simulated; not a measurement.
{"formula": "CaIn2F8", "space_group": "C2/m", "property": "point defect", "of": {"defect": "In on Ca's site"}, "method": {"name": "r²SCAN supercell at one k-point, searched from several starting structures in PBEsol, relaxed in VASP, given its energies by single points in our DFT code, corrected for its size, and set against HSE06's band edges", "program": "VASP 6.6.1 for the supercells' structures, with our DFT code for their energies, our DFT code for the band edges and the permittivity, and pydefect 0.10.1 for the correction", "known_error": "This sort of defect wasn't checked systematically, but donors' levels deeper than 0.1 eV were 0.4 eV from measured ones on average, and anion vacancies' 0.6 eV; formation energies were 0.5 eV off for Schottky and Frenkel pairs, nearly all in halides, and a like calculation of neutral oxygen vacancies was 0.8 eV off. All those tests but the oxygen vacancies' had VASP's energies for the supercells, and not our DFT code's. The cells weren't relaxed again in our DFT code, which would usually change the energies only slightly. A capture's relaxation and emission peak are more sensitive to that."}, "notes": ["Charges from +1 to −1 were calculated, in a supercell of 88 atoms whose images lie 11.5 Å apart. There, at one mean-value k-point, away from Γ, VASP relaxed eleven defect structures with PBEsol, and then, with r²SCAN, the best at each charge that the defect held. A relaxation stops, often at its first step in the second functional, once it is predicted to gain under 4 meV more in the first or 8 meV in the second, and that gain is counted. One that runs out of steps may have up to 50 meV left. The size correction (after Kumagai and Oba) uses a static permittivity of 5.0 to 10.6 by axis.", "The remaining notes are on the crystal's structure and ground state.", "The gap of a halide in r²SCAN is typically 25 to 35% too narrow, by our tests."], "caution": "Some of these results are doubtful; see the notes after them.", "values": {"host_band_gap_eV": 6.9, "stable_charges": [1, 0, -1], "transition_levels": [{"charges": "+1/0", "above_valence_band_eV": 6.08, "below_conduction_band_eV": 0.82}, {"charges": "0/-1", "above_valence_band_eV": 6.12, "below_conduction_band_eV": 0.78}], "formation_energy_with_fermi_level_at_valence_band_top_eV": {"+1": -5.23, "0": 0.85, "-1": 6.97}, "formation_energy_with_fermi_level_in_mid_gap_eV": -1.78, "growth_for_these_energies": {"favours_the_defect": "most", "chemical_potentials_from_elements_at_0_K_eV": {"In": -0.05, "Ca": -5.29}, "in_equilibrium_with": ["the phases into which the crystal would decompose, in its place", "solid CaF₂ from the Materials Project", "solid InF₂ from Alexandria"]}, "opposite_growth": {"chemical_potentials_from_elements_at_0_K_eV": {"In": -7.95, "Ca": -10.55}, "in_equilibrium_with": ["the phases into which the crystal would decompose, in its place", "F₂ gas at 1000 K and 1 bar", "solid CaF₂ from the Materials Project", "solid InF₃ from the Materials Project"], "adds_to_formation_energy_eV": 2.63}, "unpaired_electrons": {"+1": 0, "0": 1, "-1": 0}, "capture_of_a_carrier": {"charge_before": 0, "captures": "hole", "zero_phonon_line_eV": 6.08, "relaxation_energy_eV": 1.22, "mean_phonon_energy_meV": 55, "huang_rhys_factor": 22.4, "classical_barrier_to_nonradiative_capture_eV": 4.84, "emission_peak_if_radiative_eV": 4.86, "emission_width_at_300_K_eV": 0.69}}, "structure": {"cell": {"a": 8.886, "b": 6.689, "c": 5.512, "beta": 103.21}, "sites": [["Ca", "2a", 0, 0, 0], ["In", "4i", 0.3192, 0, 0.5561], ["F", "4i", 0.1883, 0, 0.811], ["F", "4i", 0.438, 0, 0.2683], ["F", "8j", 0.1433, 0.1921, 0.3206]], "relaxed_in": "r²SCAN", "starting_structure": "a calculated one from the Alexandria database"}, "ground_state": {"method": "r²SCAN", "program": "our DFT code", "energy_above_hull_meV_per_atom": 33, "magnetic_order": "none"}, "notes_on_the_results": {"notes": ["Aligned by the mean electrostatic potential, HSE06's valence-band top lies 1.09 eV below r²SCAN's, and its conduction-band bottom 0.37 eV above r²SCAN's, whose gap is 5.45 eV with the supercell's settings. Unless it is said below, a deep level stays put while those edges move, so its depth changes by that edge's shift.", "The formation energies and levels are from single points in our DFT code with r²SCAN, at the same k-point, on the structures that VASP relaxed: the perfect cell's and the defect's at charges of +1, 0 and −1. The elements' energies are our DFT code's too, as the chemical potentials are. The structures, the spins, the orbitals that decide which states count and the relaxation that follows a capture are VASP's. So are r²SCAN's own gap and band edges above, and the energy by which the perfect crystal traps a carrier, which therefore compares only roughly with the energies here.", "At a charge of +1, it has 6 F at 2.03 to 2.14 Å, where Ca had 6 F at 2.16 to 2.32 Å. At a charge of 0, with one unpaired electron and 45% of the atoms' spin on one In, it has 6 F at 2.12 to 2.27 Å, where Ca had 6 F at 2.16 to 2.32 Å. At a charge of −1, it has 6 F at 2.35 to 2.59 Å, where Ca had 6 F at 2.16 to 2.32 Å.", "These energies put the crystal 33 meV per atom above its competing phases of other formulas, so it is taken as level with them, which narrows the chemical potentials' range or fixes them.", "At a charge of 0 the defect can capture a hole from the valence-band top, which frees 6.08 eV. The atoms then move, by 2.4 amu^½ Å in mass-weighted distance, and give 1.22 eV to phonons, so the emission peaks at 4.86 eV. Of that relaxation, 0.54 eV is the correction for the cell's size, mostly for the ions' polarisation beyond it. The motion and its forces are only those within the cell. By the forces that set off that motion, the phonons' mean energy is 55 meV, and so the Huang–Rhys factor is 22. That makes the band 0.61 eV wide at half its height in the cold, and 0.69 eV at 300 K. The two states' parabolas cross 4.8 eV up, which is the classical barrier to capture without light. Any error in HSE06's gap passes into these energies. Stiff modes rule the phonons' mean energy, so the Huang–Rhys factor is a lower bound. The hole is taken from its band's edge, though by this method it first traps itself in this crystal, by 1.89 eV, which would lower the zero-phonon line by as much. In our tests in GaN, this method's emission peaks were 0.15 to 0.9 eV too low.", "F₂ is taken as no richer than at 1000 K and 1 bar, and all else is at 0 K. With the Fermi level less than 5.23 eV above the valence-band top its energy is below zero, so it would form until it had pushed the Fermi level back.", "The charge 0 is stable by only 0.02 eV, which is within this method's error, so it may not be stable at all. Only the nearest neighbours are listed, so longer bonds may be left out. HSE06 often makes so wide a gap too narrow, by a few tenths of an eV or, in the widest, by over 2 eV, so levels may lie further from one edge or both than is given, and one just inside the true gap may be missed. The edges' error also passes into the formation energies of charged states, and of those with a shallow or localised carrier."]}, "run_times": {"this_property": ["Our DFT code, r²SCAN single point (11 atoms, 60 k-points): 13 s on 4 vCPUs (Intel Xeon).", "Our DFT code, HSE06 single point (11 atoms, 36 k-points): 15 s on 16 vCPUs (AMD EPYC).", "Our DFT code, r²SCAN single point with band energies (11 atoms, 147 k-points, bands at 4 k-points): 11 s on 4 vCPUs (Intel Xeon).", "Our DFT code, r²SCAN DFPT Γ-point phonons, permittivity and Born charges with their ground state (11 atoms, 60 k-points, further k-points of its own for the field's response): 20 s on 16 vCPUs (AMD EPYC).", "pydefect, finite-size charge corrections, 12 runs: 2 to 3 s each on 4 vCPUs (AMD EPYC), summing to 30 s.", "Our DFT code, r²SCAN single point, 4 runs (88 atoms, 1 k-point): from 42 s (charged cell) to 68 s (spin-polarised) on 4 vCPUs (Intel Xeon), summing to 3.2 min.", "Its runs, timed or not, include those on the perfect crystal, and any on an element, but not those behind its hull of competing phases."]}}